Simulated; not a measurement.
{"formula": "CaRuRhAs2", "space_group": "I-4m2", "property": "Mössbauer parameters", "of": {"nucleus": "99Ru"}, "method": {"name": "r²SCAN", "program": "dft", "known_error": "In our tests its isomer shifts missed 11 measured ones by 0.06 mm/s on average, of a range of 1.9."}, "notes": ["The parameters are for atoms at rest. Velocities are for the γ ray of 89.4 keV. The coupling is eQVzz, for the excited level's tabulated quadrupole moment Q of +231 mb (Stone, IAEA, INDC(NDS)-0833, 2021).", "The isomer shift is against Ru metal, from the density at the nucleus by a straight line that is fitted to the measured shifts of 11 sites. Four of those are complex ions, which we calculated in salts of our own choice. We haven't compared this nucleus's calculated couplings with measured ones."], "structure": {"cell": {"a": 4.08, "c": 11.127}, "sites": [["Ca", "2a", 0, 0, 0], ["Ru", "2c", 0, 0.5, 0.25], ["Rh", "2d", 0, 0.5, 0.75], ["As", "4e", 0, 0, 0.3678]], "relaxed_in": "r²SCAN", "starting_structure": "a calculated one from the Alexandria database"}, "values": {"sites": {"Ru": {"isomer_shift_mm_per_s": -0.56, "quadrupole_coupling_mm_per_s": 0.0, "Vzz_1e21_V_per_m2": -0.04, "asymmetry": 0, "Vzz_axis": "along c"}}}, "ground_state": {"method": "r²SCAN", "program": "dft", "energy_above_hull_meV_per_atom": 4, "magnetic_order": "none"}, "notes_on_the_results": {"notes": ["By Löwdin's projections, Ru's d orbitals hold 7.53 electrons, and dxy + dx²−y² − (dxz + dyz)/2 − dz² is −0.20, with z along the axis of Vzz. These counts move charge from anions to cations, so they compare only between sites with like neighbours, and to about 0.03 electron. A positive imbalance makes Vzz more positive, but uneven p orbitals, which aren't counted, often outweigh it."]}, "run_times": {"this_property": ["r²SCAN single point with electric field gradients, 2 runs (5 atoms): 32 s (2,048 k-points) and 49 s (4,000 k-points) on 4 vCPUs (AMD EPYC).", "r²SCAN single point (5 atoms, 864 k-points): 20 s on 4 vCPUs (AMD EPYC).", "Together these used 6.7 vCPU-minutes."]}}